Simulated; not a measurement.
{"title": "On LaF₃(0001), SiHCl(CH₃)₂ hands one H to one La atom, and leaves with one of the surface's halogen atoms", "sort": "barrier of a ligand exchange", "process": "A model of a step in thermal atomic layer etching. Materials and reagents are varied systematically, so this pair needn't be a known or workable etch.", "equation": "F* + SiHCl(CH₃)₂ → H* + SiFCl(CH₃)₂", "notation": "A star marks what is bound to the surface. Each gas is the one written molecule, though some would condense or form dimers, as those of Al and Ga do strongly.", "surface": "LaF₃(0001). The reacting atom is one of the top La atoms, chosen for its low coordination. It starts with 9 F as neighbours, of which no F is terminal. Only paths that hand the ligand to that atom were searched.", "series": [{"series": "On fluorides and fluorinated surfaces, SiHCl(CH₃)₂ hands one H to a metal atom, and leaves with one of the surface's halogen atoms", "what_changes": "the surface", "here": "LaF₃(0001)"}, {"series": "On LaF₃(0001), a reagent hands one H to one La atom, and leaves with one of the surface's halogen atoms", "what_changes": "the reagent", "here": "SiHCl(CH₃)₂"}], "method": {"slab": "The slab was cut from the crystal, at r²SCAN+rVV10's lattice, as a stoichiometric and nonpolar one whose ending the learned potential PET-MAD chose. Both its sides were relaxed in r²SCAN+rVV10 before its lowest atoms were held. For this record DFT relaxed all but the 24 held atoms of the slab's 108 (La₂₇F₈₁), in a periodic cell of 12.39 by 12.39 Å at 60° (1.33 nm²) that is 27.5 Å high.", "dft": "Plane-wave PAW DFT, with a cutoff of 570 eV (around which the plane waves fade out), the Γ point alone, Gaussian smearing of 0.02 eV and a dipole correction. Each gas is one molecule in a box, at the same cutoff. Structures were converged on r²SCAN+rVV10's own forces, to 0.03 eV/Å unless a doubt says otherwise, by our optimiser, in which a learned potential only chooses the next point. Each energy is then a single point with a search for lower electronic states, magnetic ones included. The values in HSE06-D3(BJ), rev-vdW-DF2, RPBE and ωB97M-V are such single points on r²SCAN+rVV10's structures, and not those methods' own minima or saddles. RPBE has no dispersion term, so can put a state that dispersion binds, as it does a large adsorbed molecule, far too high.", "search": "Paths were searched with the potential PET-MAD (PET-MAD-S 1.6, learned from r²SCAN without spin), with D3(BJ) added. From 16 choices of reacting atoms it relaxed 274 poses with the bonds half made, tried to climb from 41 of them to saddles, and drove the bonds from 20 other starts, and found 11 paths, repeats included. The choices were of these sorts: Si goes to a bridging F of the same La atom; Si goes to a bridging F that isn't bonded to that La atom. One of the lowest paths was then tried in DFT. Each saddle has a negative curvature in DFT, and was followed down on both sides. A lower path, or another reaction altogether, may exist. Where a path's products lie above its saddle, it was ranked mostly by their energy in the potential. The chosen path began with the reagent's centre already on the anion, so DFT also sought the way there, by drawing that bond apart. The potential also searched for deeper bound states, from about 30 starts in which the ligand had already passed. By the potential, none was deep enough for its rise to the products to exceed the path's largest.", "zero_point_terms": "They are harmonic, from the vibrations of 14 atoms at and around the reacting bonds, with all the others held.", "warnings": "The optimiser's points go through the program's interface for dynamics, which can warn of a trajectory's energy whenever the search jumps to an unrelated structure. A real change of electronic state at a given structure shows against its single point, and is then listed as a doubt."}, "known_errors": ["This sort missed our check against the temperatures at which chlorosilanes begin to exchange Cl for F on fluoride powders, which tests only an order. Over 14 cases, the path's highest point over the free reagent in r²SCAN+rVV10 put 16 of 22 like pairs (73%) in the measured order, where the mark was 75% and chance gives 50%. No other reagent or sort of surface was tested. Si(CH₃)₄, which doesn't react, lay above SiCl₄ on 5 of the 5 fluorides that have both values, where the mark was 5 of 6. No single step's measured barrier was found.", "A search with twice the effort and another seed led DFT to a highest saddle or a product over 0.1 eV lower in 8 of 28 repeated cases (by up to 1.19 eV), and to another sort of outcome in 3. On bare oxides alone, it found a lower one in 4 of 7. A finer k-mesh changed 14 cases' energies by 0.003 eV on average (0.4% of their mean size), and by at most 0.01.", "Molecules and crystals passed our check of the changes between like cases, against measured or tabulated enthalpies, which include the vibrations that these energies lack. r²SCAN+rVV10's mean errors, with their shares of the enthalpies' mean size, were 0.17 eV (5%) for 19 sublimations of halides, 0.10 eV (9%) for 13 gaseous dimers and adducts, 0.31 eV (33%) for 9 gas reactions that each exchange two to four F for Cl (half of it from InF₃ alone) and 0.33 eV (35%) for 4 reactions that form gaseous acetylacetonates. In the first two groups its values mostly lie above the enthalpies. On r²SCAN+rVV10's structures the four shares were 4, 8, 50 and 52% in HSE06-D3(BJ); 11, 10, 39 and 46% in rev-vdW-DF2; 43, 42, 41 and 53% in RPBE; 4, 5, 35 and 24% in ωB97M-V.", "Energies are electronic ones, extrapolated to no smearing, with no zero-point, thermal or entropy terms and no spin–orbit coupling. They hold for this slab and coverage, and the slab's size wasn't varied for this case."], "doubts": ["Some of these results are doubtful; see the notes after them."], "reacting_bonds": {"site_and_mechanism": "Si goes to a bridging F of the same La atom", "bonds_to_form": ["H110–La27", "Si109–F99"], "bonds_to_break": ["Si109–H110"], "bonds_free_to_break_or_stay": ["F99–La14", "F99–La27"]}, "outcome": "One saddle was found on the path. The step's largest rise is from the adsorbed complex to the products apart.", "values": [{"quantity": "barrier, for a later part of the step", "definition": "The energy of the saddle less that of the adsorbed complex. The path itself starts 0.25 eV above the latter, and no barrier between those two was calculated.", "eV": {"r²SCAN+rVV10": 1.1, "HSE06-D3(BJ)": 1.05, "rev-vdW-DF2": 1.11, "RPBE": 1.12, "ωB97M-V": 1.09}, "agreement": "The slab's 4 methods with dispersion span 0.06 eV, or 5% of r²SCAN+rVV10's value.", "zero_point_term_to_add_eV": {"r²SCAN+rVV10": -0.03}}, {"quantity": "saddle's energy from the gas, for a later part of the step", "definition": "The energy of the saddle less that of the reactants apart. It's negative where the saddle lies below the gas's level.", "eV": {"r²SCAN+rVV10": 0.48, "HSE06-D3(BJ)": 0.37, "rev-vdW-DF2": 0.64, "RPBE": 1.5, "ωB97M-V": 0.45}, "agreement": "The slab's 4 methods with dispersion agree on the sign, and span 0.27 eV, or 56% of r²SCAN+rVV10's value. RPBE, without dispersion, has the same sign as r²SCAN+rVV10.", "zero_point_term_to_add_eV": {"r²SCAN+rVV10": 0.01}}, {"quantity": "reverse barrier, for a part of the step", "definition": "The energy of the saddle less that of the path's end.", "eV": {"r²SCAN+rVV10": 0.13, "HSE06-D3(BJ)": 0.16, "rev-vdW-DF2": 0.17, "RPBE": 0.42, "ωB97M-V": 0.13}, "agreement": "The slab's 4 methods with dispersion span 0.04 eV, or 31% of r²SCAN+rVV10's value.", "zero_point_term_to_add_eV": {"r²SCAN+rVV10": 0.01}}, {"quantity": "largest rise", "definition": "Each method's own largest rise from one state to a later one, between the reactants and the products, among the states that it calculated. In r²SCAN+rVV10 it's from the adsorbed complex to the products apart.", "eV": {"r²SCAN+rVV10": 1.62, "HSE06-D3(BJ)": 1.64, "rev-vdW-DF2": 1.49, "RPBE": 1.5, "ωB97M-V": 1.64}, "agreement": "The slab's 4 methods with dispersion span 0.15 eV, or 9% of r²SCAN+rVV10's value.", "zero_point_term_to_add_eV": {"r²SCAN+rVV10": -0.08}}, {"quantity": "adsorption energy", "definition": "The energy of the adsorbed complex less that of the reactants apart. It's negative where the gas binds, before it reacts. Only places near the reacting sites were searched.", "eV": {"r²SCAN+rVV10": -0.62, "HSE06-D3(BJ)": -0.67, "rev-vdW-DF2": -0.48, "RPBE": 0.38, "ωB97M-V": -0.65}, "agreement": "The slab's 4 methods with dispersion agree on the sign, and span 0.19 eV, or 31% of r²SCAN+rVV10's value. RPBE, without dispersion, has the opposite sign to r²SCAN+rVV10.", "zero_point_term_to_add_eV": {"r²SCAN+rVV10": 0.04}}, {"quantity": "reaction energy", "definition": "The energy of the products apart less that of the reactants apart. It's negative where the step releases energy. The surface after was relaxed from this path's end, and may not be in its lowest form.", "eV": {"r²SCAN+rVV10": 1.0, "HSE06-D3(BJ)": 0.97, "rev-vdW-DF2": 1.01, "RPBE": 0.98, "ωB97M-V": 0.99}, "agreement": "The slab's 4 methods with dispersion agree on the sign, and span 0.04 eV, or 4% of r²SCAN+rVV10's value. RPBE, without dispersion, has the same sign as r²SCAN+rVV10.", "zero_point_term_to_add_eV": {"r²SCAN+rVV10": -0.04}}, {"quantity": "reaction energy before anything leaves", "definition": "The energy of the path's end less that of the reactants apart.", "eV": {"r²SCAN+rVV10": 0.34, "HSE06-D3(BJ)": 0.21, "rev-vdW-DF2": 0.47, "RPBE": 1.08, "ωB97M-V": 0.32}, "agreement": "The slab's 4 methods with dispersion agree on the sign, and span 0.26 eV, or 76% of r²SCAN+rVV10's value. RPBE, without dispersion, has the same sign as r²SCAN+rVV10.", "zero_point_term_to_add_eV": {"r²SCAN+rVV10": 0.0}}, {"quantity": "desorption energy of what leaves", "definition": "The energy of the products apart less that of the path's end. It includes the surface's relaxation afterwards, and no barrier to it was searched for.", "eV": {"r²SCAN+rVV10": 0.65, "HSE06-D3(BJ)": 0.76, "rev-vdW-DF2": 0.54, "RPBE": -0.09, "ωB97M-V": 0.67}, "agreement": "The slab's 4 methods with dispersion agree on the sign, and span 0.22 eV, or 34% of r²SCAN+rVV10's value. RPBE, without dispersion, has the opposite sign to r²SCAN+rVV10.", "zero_point_term_to_add_eV": {"r²SCAN+rVV10": -0.04}}, {"quantity": "reaction energy once the surface has settled", "definition": "The same equation's energy, with the surface after in the lowest form that a separate search found for the ligand on that atom. It was relaxed by DFT, at a cutoff of 570 eV throughout, and no path to it was calculated. This record's doubts don't cover that form. In that form, 1 H lies under the surface, and no way there was calculated. So that state's energy isn't that of binding on top.", "eV": {"r²SCAN+rVV10": 0.83, "rev-vdW-DF2": 0.78, "RPBE": 0.58, "HSE06-D3(BJ)": 0.73, "ωB97M-V": 0.86}, "agreement": "The slab's 4 methods with dispersion agree on the sign, and span 0.13 eV, or 16% of r²SCAN+rVV10's value. RPBE, without dispersion, has the same sign as r²SCAN+rVV10."}], "rate_constants": {"about": "log₁₀ of rates in s⁻¹ over one saddle at one site, by harmonic transition-state theory. Each takes its method's energies, and r²SCAN+rVV10's quantum vibrations of the atoms that the zero-point terms cover, with those under 50 cm⁻¹ raised to that. The spread is that of the methods with dispersion. It isn't the whole error, since tunnelling, other paths, anharmonic motion and the other atoms' entropy are left out. None is given where a barrier is too low for the theory, or from a molecule that the method binds by under 3kT. They haven't been checked against measurements, and aren't rates of growth or etching.", "tables": [{"of": "From the gas over the saddle. It's for a free site and an ideal gas at 1 Torr, and holds while adsorbed molecules mostly desorb again. None is given where they would mostly fill the site. The products lie above this saddle, so the whole step can be far slower. That saddle is only a later part's, and an earlier one may lie higher.", "rates": [{"celsius": 150, "log10_per_second": {"r²SCAN+rVV10": -6.4, "HSE06-D3(BJ)": -5.2, "rev-vdW-DF2": -8.3, "RPBE": -18.6, "ωB97M-V": -6.1}, "spread_in_decades": 3.1}, {"celsius": 250, "log10_per_second": {"r²SCAN+rVV10": -5.2, "HSE06-D3(BJ)": -4.2, "rev-vdW-DF2": -6.8, "RPBE": -15.1, "ωB97M-V": -5.0}, "spread_in_decades": 2.6}, {"celsius": 350, "log10_per_second": {"r²SCAN+rVV10": -4.4, "HSE06-D3(BJ)": -3.6, "rev-vdW-DF2": -5.7, "RPBE": -12.7, "ωB97M-V": -4.2}, "spread_in_decades": 2.1}]}, {"of": "From the adsorbed complex over the saddle. The molecule can desorb instead, so this doesn't rank gases by how readily they react. The products lie above this saddle, so the whole step can be far slower. That saddle is only a later part's, and an earlier one may lie higher.", "rates": [{"celsius": 150, "log10_per_second": {"r²SCAN+rVV10": -0.8, "HSE06-D3(BJ)": -0.2, "rev-vdW-DF2": -1.0, "RPBE": null, "ωB97M-V": -0.8}, "spread_in_decades": 0.8}, {"celsius": 250, "log10_per_second": {"r²SCAN+rVV10": 1.6, "HSE06-D3(BJ)": 2.1, "rev-vdW-DF2": 1.4, "RPBE": null, "ωB97M-V": 1.6}, "spread_in_decades": 0.7}, {"celsius": 350, "log10_per_second": {"r²SCAN+rVV10": 3.2, "HSE06-D3(BJ)": 3.6, "rev-vdW-DF2": 3.1, "RPBE": null, "ωB97M-V": 3.2}, "spread_in_decades": 0.5}]}, {"of": "Backwards from the path's end over the saddle. The molecule can desorb instead, so this doesn't rank gases by how readily they react. That saddle is only a later part's, and an earlier one may lie higher.", "rates": [{"celsius": 150, "log10_per_second": {"r²SCAN+rVV10": 10.3, "HSE06-D3(BJ)": 9.9, "rev-vdW-DF2": 9.8, "RPBE": null, "ωB97M-V": 10.3}, "spread_in_decades": 0.5}, {"celsius": 250, "log10_per_second": {"r²SCAN+rVV10": 10.6, "HSE06-D3(BJ)": 10.3, "rev-vdW-DF2": 10.2, "RPBE": null, "ωB97M-V": 10.6}, "spread_in_decades": 0.4}, {"celsius": 350, "log10_per_second": {"r²SCAN+rVV10": 10.8, "HSE06-D3(BJ)": 10.5, "rev-vdW-DF2": 10.5, "RPBE": null, "ωB97M-V": 10.8}, "spread_in_decades": 0.3}]}]}, "notes": ["The potential also found a route to the products apart with no saddle, whose top it puts at +0.8 eV, so the gas may be able to leave without crossing this one."], "states": {"about": "All of these are r²SCAN+rVV10's, unless a key names another method. An atom's number is its place in the cell, and a bonded neighbour is any atom within about 1.3 times the sum of the covalent radii, which at a saddle can be a mere contact. Energies count from the surface before the step, with any arriving gas far away. An imaginary wavenumber is from DFT's curvature along a direction that the optimiser's model gave, so its size is a lower limit. A slab's gap and edges are those of the whole thin slab at its k-points, surface states and underside included, so they aren't the material's own. Where a molecule has no bound empty level, its LUMO is a state of its box. The dipole is the whole cell's, and is positive where its positive end is on top.", "in_order": [{"state": "the surface before the step", "is": "a minimum", "lengths_Å": {"F99–La14": 2.37, "F99–La27": 2.43}, "bonded_neighbours_Å": {"La14": "9 F at 2.37 to 2.97", "La27": "9 F at 2.37 to 2.97", "F99": "La14 2.37, La27 2.43"}, "bader_charges_e": {"La14": 2.39, "La27": 2.39, "F99": -0.79}, "gap_eV": {"r²SCAN+rVV10": 6.93, "HSE06-D3(BJ)": 9.03}, "band_edges_from_the_vacuum_eV": {"r²SCAN+rVV10": {"highest_filled": -8.97, "lowest_empty": -2.04}, "HSE06-D3(BJ)": {"highest_filled": -10.03, "lowest_empty": -1.0}}, "dipole_e_Å": 0.01}, {"state": "the arriving gas", "is": "a molecule of SiC₂H₇Cl", "lengths_Å": {"Si109–H110": 1.48}, "bonded_neighbours_Å": {"Si109": "H110 1.48, C112 1.86, C116 1.86, Cl111 2.07", "H110": "Si109 1.48"}, "bader_charges_e": {"Si109": 2.92, "H110": -0.7}, "homo_lumo_gap_eV": {"r²SCAN+rVV10": 7.35, "HSE06-D3(BJ)": 7.63}}, {"state": "the adsorbed complex", "is": "a minimum off the path, the lowest that was found with the gas whole, which may lie at another site", "energy_eV": -0.62, "lengths_Å": {"Si109–H110": 1.48, "Cl111–La19": 3.26, "H110–La27": 2.86}, "bonded_neighbours_Å": {"La19": "9 F at 2.41 to 2.88, Cl111 3.26", "La27": "9 F at 2.37 to 2.82", "Si109": "H110 1.48, C116 1.85, C112 1.86, Cl111 2.09", "H110": "Si109 1.48", "Cl111": "Si109 2.09, La19 3.26"}, "bader_charges_e": {"La19": 2.38, "La27": 2.38, "Si109": 2.92, "H110": -0.7, "Cl111": -0.78, "sum over the atoms from the gas": 0.06}, "gap_eV": {"r²SCAN+rVV10": 6.12, "HSE06-D3(BJ)": 7.68}, "dipole_e_Å": 0.35, "other_bonds_since_the_reactants": "La19–Cl111 formed"}, {"state": "the path's start", "is": "a minimum", "energy_eV": -0.37, "lengths_Å": {"H110–La27": 2.47, "Si109–F99": 1.74, "Si109–H110": 1.52, "F99–La14": 2.49, "F99–La27": 4.68}, "other_bonds_since_the_reactants": "La14–H110 and La27–Cl111 formed"}, {"state": "the saddle", "is": "a saddle", "energy_eV": 0.48, "lengths_Å": {"H110–La27": 2.41, "Si109–F99": 1.63, "Si109–H110": 2.32, "F99–La14": 2.66, "F99–La27": 4.54}, "angles_deg": {"Si109–H110–La27": 128, "F99–La27–H110": 17, "H110–Si109–F99": 70, "La14–F99–Si109": 127, "La27–F99–Si109": 69}, "imaginary_wavenumber_per_cm": 101, "bonded_neighbours_Å": {"La14": "9 F at 2.39 to 2.89, H110 2.43", "La27": "8 F at 2.38 to 2.88, H110 2.41, Cl111 3.32", "F99": "Si109 1.63, La14 2.66", "Si109": "F99 1.63, C112 1.85, C116 1.85, Cl111 2.09", "H110": "La27 2.41, La14 2.43"}, "bader_charges_e": {"La14": 2.35, "La27": 2.33, "F99": -0.89, "Si109": 3.04, "H110": -0.61}, "gap_eV": {"r²SCAN+rVV10": 4.48, "HSE06-D3(BJ)": 5.93}, "dipole_e_Å": 0.25, "other_bonds_since_the_reactants": "La27–Cl111 formed"}, {"state": "the path's end", "is": "a minimum", "energy_eV": 0.34, "lengths_Å": {"H110–La27": 2.36, "Si109–F99": 1.62, "Si109–H110": 3.17, "F99–La14": 2.6, "F99–La27": 5.02}, "bonded_neighbours_Å": {"La14": "H110 2.38, 9 F at 2.40 to 2.92", "La27": "H110 2.36, 8 F at 2.39 to 2.86", "F99": "Si109 1.62, La14 2.60", "Si109": "F99 1.62, C116 1.84, C112 1.84, Cl111 2.04", "H110": "La27 2.36, La14 2.38"}, "bader_charges_e": {"La14": 2.34, "La27": 2.33, "F99": -0.88, "Si109": 3.07, "H110": -0.62}, "gap_eV": {"r²SCAN+rVV10": 4.31, "HSE06-D3(BJ)": 5.68}, "dipole_e_Å": 0.31, "other_bonds_since_the_reactants": "La14–H110 formed"}, {"state": "the surface after the step", "is": "a minimum", "lengths_Å": {"H110–La27": 2.42}, "bonded_neighbours_Å": {"La14": "8 F at 2.39 to 2.91, H110 2.40", "La27": "8 F at 2.38 to 2.90, H110 2.42", "H110": "La14 2.40, La27 2.42"}, "bader_charges_e": {"La14": 2.33, "La27": 2.33, "H110": -0.65}, "gap_eV": {"r²SCAN+rVV10": 4.3, "HSE06-D3(BJ)": 5.83}, "band_edges_from_the_vacuum_eV": {"r²SCAN+rVV10": {"highest_filled": -6.38, "lowest_empty": -2.08}, "HSE06-D3(BJ)": {"highest_filled": -6.9, "lowest_empty": -1.08}}, "dipole_e_Å": -0.03, "other_bonds_since_the_reactants": "La14–H110 formed"}, {"state": "the leaving gas", "is": "a molecule of SiC₂H₆ClF", "lengths_Å": {"Si109–F99": 1.6}, "bonded_neighbours_Å": {"F99": "Si109 1.60", "Si109": "F99 1.60, C112 1.84, C116 1.84, Cl111 2.06"}, "bader_charges_e": {"F99": -0.87, "Si109": 3.08}, "homo_lumo_gap_eV": {"r²SCAN+rVV10": 7.41, "HSE06-D3(BJ)": 7.7}}]}, "structures": {"about": "Positions in Å of the reacting groups and the atoms that hold them, with the vacuum along +z. The minima and saddles are r²SCAN+rVV10's. The slab is periodic in its plane, so two bonded atoms may be printed a cell apart.", "the path's start": "La14 2.15 -1.28 14.48; La27 4.22 2.36 14.53; F99 1.65 -0.79 16.87; Si109 2.41 0.72 17.31; H110 2.80 0.81 15.84; Cl111 3.74 2.74 17.37; C112 0.85 1.68 17.66; H113 0.77 1.84 18.74; H114 0.88 2.69 17.24; H115 -0.05 1.14 17.35; C116 3.51 -0.02 18.60; H117 3.11 -0.96 18.96; H118 4.49 -0.20 18.16; H119 3.66 0.67 19.43", "the saddle": "La14 2.16 -1.17 14.52; La27 4.11 2.30 14.51; F99 1.99 -0.73 17.14; Si109 2.10 0.71 17.90; H110 2.43 0.99 15.62; Cl111 3.87 1.82 17.78; C112 0.64 1.81 17.61; H113 0.23 2.13 18.57; H114 0.91 2.72 17.07; H115 -0.17 1.28 17.09; C116 2.15 0.12 19.65; H117 1.24 -0.44 19.88; H118 3.00 -0.53 19.83; H119 2.22 0.96 20.35", "the path's end": "La14 2.19 -1.17 14.50; La27 4.12 2.27 14.45; F99 1.54 -1.19 17.02; Si109 1.42 -0.24 18.33; H110 2.62 0.88 15.62; Cl111 3.33 0.16 18.93; C112 0.56 1.33 17.88; H113 0.31 1.90 18.77; H114 1.22 1.94 17.26; H115 -0.38 1.13 17.35; C116 0.55 -1.26 19.59; H117 -0.44 -1.55 19.22; H118 1.11 -2.18 19.80; H119 0.43 -0.72 20.53"}, "notes_on_the_results": {"doubts": ["The bond Si109–F99 is already made at the path's start, so the reagent is chemically bound there. No saddle was located for that bond's forming, and in like steps that saddle is often the higher one.", "In the adsorbed complex, from which the barrier counts, the gas is bonded to La19 and not to the reacting site. It binds there by 0.62 eV in r²SCAN+rVV10, so much of that value may be its release, and not the reaction's own barrier.", "This path leaves the surface 0.17 eV above its lowest form, so its reaction energy, and any rise to its products, overstate what the exchange has to cost."]}, "run_times": ["search for a molecule's low forms with the learned potential OrbMol-v2, 2 runs (11 atoms): 16 to 19 s each on 8 vCPUs (AMD EPYC).", "search for the step's paths with the learned potential PET-MAD and D3(BJ) (119 atoms): 11,093 s on 16 vCPUs (AMD EPYC).", "r²SCAN+rVV10 relaxation, with the learned potential PET-MAD choosing the steps, 10 runs (108 to 119 atoms): 36 to 171 s each on 16 vCPUs (AMD EPYC, Intel Xeon).", "r²SCAN+rVV10 single point, with a search for lower electronic states, 13 runs (108 to 119 atoms): 63 to 255 s each on 16 vCPUs (AMD EPYC, AMD EPYC 9755, Intel Xeon, Intel Xeon 6975P-C).", "r²SCAN+rVV10 relaxation of a molecule in the DFT code, with the learned potential PET-MAD choosing the steps, 3 runs (11 atoms): 21 to 112 s each on 8 vCPUs (AMD EPYC, Intel Xeon).", "r²SCAN+rVV10 single point of a molecule in the DFT code, with a search for lower electronic states, 5 runs (11 atoms): 28 to 73 s each on 8 vCPUs (AMD EPYC, Intel Xeon).", "r²SCAN+rVV10 search for saddles and their ends in the DFT code, with the learned potential PET-MAD choosing the steps, 2 runs (119 atoms): 681 to 1,170 s each on 16 vCPUs (Intel Xeon).", "rev-vdW-DF2 single point of a molecule in the DFT code, with a search for lower electronic states, 4 runs (11 atoms): 21 to 32 s each on 8 vCPUs (AMD EPYC).", "RPBE single point of a molecule in the DFT code, with a search for lower electronic states, 4 runs (11 atoms): 11 to 16 s each on 8 vCPUs (AMD EPYC).", "HSE06-D3(BJ) single point of a molecule in the DFT code, with a search for lower electronic states, 4 runs (11 atoms): 25 to 35 s each on 8 vCPUs (AMD EPYC).", "ωB97M-V single point of a molecule in the DFT code, with a search for lower electronic states, 2 runs (11 atoms): 68 to 90 s each on 8 vCPUs (AMD EPYC).", "rev-vdW-DF2 single point, with a search for lower electronic states, 3 runs (108 atoms): 46 to 260 s each on 16 vCPUs (AMD EPYC, Intel Xeon).", "RPBE single point, with a search for lower electronic states, 3 runs (108 atoms): 44 to 56 s each on 16 vCPUs (AMD EPYC).", "HSE06-D3(BJ) single point, with a search for lower electronic states (108 atoms): 15 s on one H200.", "ωB97M-V single point, with a search for lower electronic states, 2 runs (108 atoms): 28 to 36 s each on one H200.", "rev-vdW-DF2 single points on 4 structures in the DFT code, with a search for lower electronic states (119 atoms): 553 s on 16 vCPUs (AMD EPYC 9755).", "RPBE single points on 4 structures in the DFT code, with a search for lower electronic states (119 atoms): 363 s on 16 vCPUs (AMD EPYC 9755).", "HSE06-D3(BJ) single points on 4 structures in the DFT code, with a search for lower electronic states (119 atoms): 63 s on one H100.", "ωB97M-V single points on 4 structures in the DFT code, with a search for lower electronic states (119 atoms): 158 s on one H100.", "r²SCAN+rVV10 force constants by finite differences in the DFT code, 5 runs (108 to 119 atoms): 257 to 2,825 s each on 16 vCPUs (AMD EPYC 9755, Intel Xeon, Intel Xeon 6975P-C, Intel Xeon Platinum 8259CL).", "r²SCAN+rVV10 force constants by finite differences in the DFT code, 2 runs (11 atoms): 246 to 350 s each on 8 vCPUs (AMD EPYC).", "search for bound states with the learned potential PET-MAD and D3(BJ) (119 atoms): 380 s on 16 vCPUs (AMD EPYC).", "HSE06-D3(BJ) single point, with a search for lower electronic states (108 atoms): 15 s on one H100.", "search for low forms with the learned potential PET-MAD and D3(BJ) (108 atoms): 1,409 s on 16 vCPUs (AMD EPYC).", "HSE06-D3(BJ) single point, with a search for lower electronic states (108 atoms): 775 s on 16 vCPUs (Intel Xeon).", "ωB97M-V single point, with a search for lower electronic states (108 atoms): 1,922 s on 16 vCPUs (Intel Xeon).", "r²SCAN+rVV10 relaxation of a molecule in the DFT code, with the learned potential OrbMol-v2 choosing the steps, 2 runs (11 atoms): 19 to 21 s each on 16 vCPUs (AMD EPYC).", "a run of the DFT code that needed more memory, 2 runs (11 atoms): 24 to 52 s each on 8 vCPUs (AMD EPYC).", "ωB97M-V single point of a molecule in the DFT code, with a search for lower electronic states (11 atoms): 19 s on one H100.", "ωB97M-V single point of a molecule in the DFT code, with a search for lower electronic states (11 atoms): 19 s on one H200."]}